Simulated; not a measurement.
{"formula": "CuCrO2", "space_group": "C2/m", "property": "band gap and magnetic moments under pressure", "method": {"name": "r²SCAN+U (U = 1 eV on Cr), from cells of slightly less and more volume with the shape and atoms relaxed, at 0 K", "program": "dft", "known_error": "In our tests of r²SCAN on nine mostly stiff crystals without moments, the gap's dE/d ln V was on average 1.0 eV from the measured one and its dE/dP 7 meV per GPa, though a soft crystal's error per GPa can be many times that, and those tests say nothing of a magnet's slopes."}, "notes": ["The remaining notes are on the crystal's structure and ground state.", "In our tests on oxides, the gap in r²SCAN with a U missed measured ones by 0.5 eV on average, and was about as often too wide as too narrow.", "r²SCAN+U can choose the wrong magnetic order, or give one to a crystal that really has none."], "caution": "Some of these results are doubtful; see the notes after them.", "values": {"gap_slope_with_pressure_meV_per_GPa": 5.0, "gap_slope_with_log_volume_eV": -0.79, "least_direct_gap_slope_with_log_volume_eV": -1.93, "log_moment_slope_with_log_volume": 0.25, "hydrostatic_bulk_modulus_GPa": 160}, "measured": ["The measured bulk modulus is 156.7 GPa, fitted to 23 GPa, beyond the medium's hydrostatic limit, by x-ray diffraction under pressure, on a powder (Garg et al., arXiv:1409.3333, 2014).", "A bulk modulus that is fitted to volumes under pressure depends on how fast the fit lets it rise with pressure, and can be off by several per cent. At room temperature it also tends to lie below its value at 0 K.", "Measured on CuCrO2 (3-layer polytype, R-3m): bulk modulus 156 GPa (powder, synchrotron XRD in diamond anvil cell).", "Measured on CuCrO2 (delafossite, rhombohedral, R-3m): bulk modulus 156 GPa (powder, high-pressure XRD)."], "structure": {"cell": {"a": 5.118, "b": 2.989, "c": 5.939, "beta": 106.38}, "sites": [["Cu", "2a", 0, 0, 0], ["Cr", "2d", 0, 0.5, 0.5], ["O", "4i", 0.1065, 0, 0.3223]], "relaxed_in": "r²SCAN+U (U = 1 eV on Cr)", "starting_structure": "a calculated one from the Open Quantum Materials Database"}, "ground_state": {"method": "r²SCAN+U", "program": "dft", "energy_above_hull_meV_per_atom": 0, "band_gap_eV": 2.03, "magnetic_order": "antiferromagnetic"}, "notes_on_the_results": {"notes": ["With 2% less and more volume (steps of 0.02 in ln V), and the shape and atoms relaxed, in the same magnetic order, the pressure changes by +3.31 and −3.09 GPa, which is a bulk modulus of 160 GPa. Each 1% of volume changes a by 0.51%, b by 0.42% and c by 0.12%, and the angles too.", "The r²SCAN+U gap changes by +13 meV when squeezed and by −19 meV when stretched, so dE/d ln V is −0.79 eV and dE/dP is 5.0 meV per GPa.", "The least direct gap changes by +37 meV when squeezed and by −40 meV when stretched, so its dE/d ln V is −1.93 eV and its dE/dP is 12.0 meV per GPa.", "The integral of the spin density's size, which is 0.77 μB per atom, changes by −0.51% when squeezed and by +0.51% when stretched, so d ln m/d ln V is 0.25.", "A slope of under 1 eV in the volume is within the method's error, so even its sign is unsure.", "The remaining notes are on the crystal's structure and ground state.", "The crystal's structure is within 0.1 Å of space group R-3m."]}, "run_times": {"this_property": ["r²SCAN+U relaxation in a fixed cell, 7 runs (8 atoms, 420 k-points, spin-polarised): from 6 s (2 steps) to 21 s (3 steps) on 16 vCPUs, summing to 89 s.", "r²SCAN+U single point with band energies, 3 runs (8 atoms, 420 k-points, spin-polarised): from 7 s to 8 s (both of those: bands at 100 k-points) on 16 vCPUs, summing to 23 s.", "Together these used 30 vCPU-minutes."]}}